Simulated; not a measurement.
{"formula": "C3H4Cl2CuN2S", "space_group": "P2_1/c", "property": "effective masses", "method": {"name": "r²SCAN+rVV10 without spin–orbit coupling or phonons, as the bare bands' conductivity masses, averaged over each edge's carriers at 300 K", "program": "The DFT code and BoltzTraP2 26.3.1"}, "notes": ["A carrier's mass is the harmonic mean over directions.", "The distance to the next band is the least at one k-point, among the states within 0.1 eV of the edge.", "The moments are held in their order, which a real crystal may have lost at 300 K. Another order, even of nearly the same energy, can halve or double a heavy mass.", "Values are capped at 50 mₑ. A heavier mass is only rough, and the interpolation's noise can make it far too light.", "Coordinates of k are in the reciprocal axes of the conventional cell.", "The remaining notes are on the crystal's structure and ground state.", "r²SCAN binds monovalent Cu in halides too weakly against divalent Cu and the metal, by 0.3 to 0.5 eV for each Cu atom in our tests against measurement. So it makes the real CuCl, CuBr and CuI unstable, and halides with less Cu too stable.", "Without a U, the gap in r²SCAN+rVV10 of a compound with moments on an open d shell can be several times too narrow.", "r²SCAN+rVV10 can choose the wrong magnetic order, or give one to a crystal that really has none."], "caution": "Some of these results are doubtful; see the notes after them.", "values": {"electron_mass_mₑ": 40, "electron_masses_by_direction_mₑ": {"at 4° from c": 28, "along b": 29, "at 4° from the normal to the bc plane": "over 50"}, "electron_density_of_states_mass_mₑ": 14, "effective_density_of_conduction_states_at_300_K_per_cm3": 1.3e+21, "conduction_bottom_at": "zone-boundary point k = (0.5, 0, −0.5)", "distance_to_the_next_conduction_band_of_its_spin_eV": 0.0, "hole_mass_mₑ": 17, "hole_masses_by_direction_mₑ": {"along c": 9.7, "along b": 20, "normal to the bc plane": 40}, "hole_density_of_states_mass_mₑ": 13, "effective_density_of_valence_states_at_300_K_per_cm3": 1.2e+21, "valence_top_at": "near k = (0.14, 0, −0.04)", "distance_to_the_next_valence_band_of_its_spin_eV": 0.0}, "structure": {"cell": {"a": 7.845, "b": 11.911, "c": 7.061, "beta": 100.09}, "sites": [["Cu", "4e", 0.2284, 0.2361, 0.1887], ["C", "4e", 0.203, 0.5521, 0.7496], ["C", "4e", 0.2382, 0.5065, 0.5667], ["C", "4e", 0.293, 0.0238, 0.7507], ["N", "4e", 0.2289, 0.1001, 0.0164], ["N", "4e", 0.256, 0.1163, 0.8329], ["H", "4e", 0.1215, 0.6266, 0.7219], ["H", "4e", 0.139, 0.0106, 0.325], ["H", "4e", 0.3233, 0.5791, 0.841], ["H", "4e", 0.3215, 0.023, 0.6067], ["S", "4e", 0.2923, 0.5921, 0.3906], ["Cl", "4e", 0.0188, 0.1914, 0.4568], ["Cl", "4e", 0.458, 0.1728, 0.4047]], "relaxed_in": "r²SCAN+rVV10", "starting_structure": "a measured one from the Crystallography Open Database"}, "ground_state": {"method": "r²SCAN+rVV10", "program": "dft", "energy_above_hull_meV_per_atom": 258, "magnetic_order": "antiferromagnetic"}, "notes_on_the_results": {"notes": ["Electrons, whose edge lies at the zone-boundary point k = (0.5, 0, −0.5): 28.2 mₑ at 4° from c, 29.4 along b and 160 at 4° from the normal to the bc plane, with a harmonic mean of 39.6. Their density-of-states mass, with all bands and valleys, is 14.1 mₑ. At the edge's own wavevector, the next band of its spin lies 0.07 eV higher. Among the states within 0.1 eV of the edge, that vertical distance falls to zero.", "The valence band comes within 0.02 eV of its top at a point near k = (0, 0.33, 0) too.", "The gap of these bands, 1.48 eV, is well under HSE06's, 3.35, but HSE06 can overstate the gaps of such compounds, so either may be the nearer.", "A check of the slopes at some points suggests that the interpolation makes the electrons about 11% too heavy."], "on_the_method": {"known_error": "We have no test on magnets or on bands as narrow as its electrons' and holes', whose masses depend strongly on the functional, and whose real carriers often hop as small polarons."}}, "run_times": {"this_property": ["r²SCAN+rVV10 single point with band energies, 6 runs (52 atoms, 60 k-points, spin-polarised): from 61 s (bands at 1 k-point) to 7.6 min (bands at 320 k-points) on 16 vCPUs (AMD EPYC), summing to 23 min.", "BoltzTraP2, band interpolation and Boltzmann transport (52 atoms, 16 bands, 111 irreducible k-points): 5 s on 4 vCPUs (AMD EPYC).", "Together these used 6.0 vCPU-hours."]}}